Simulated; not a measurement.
{"formula": "Sc6Rh5Cu", "space_group": "Immm", "property": "relaxed structure and formation energy", "method": {"name": "r²SCAN", "program": "dft", "known_error": "On alloys and other crystals with few anions or none in our tests, it missed measured formation enthalpies by 0.05 eV per atom and volumes by 1.5% on average. Its competing phases and elements may have used any of our builds. Put on one zero, their energies agreed within 0.13 meV per atom in nine of ten, but about one magnetic run in fifty ended in another state."}, "notes": ["A learned potential took the relaxation's first steps, and DFT finished it. No distortion of lower symmetry was looked for, except any that an order of spins or orbitals brings, so the crystal may be unstable against one.", "The hull is built from a list of measured and predicted phases of these elements, in the same method. Most of those were relaxed by a learned potential and then loosely by DFT, which in a few left the potential's cell as it was.", "In our tests the cohesive energies of 22 transition metals missed by 0.4 eV per atom on average, and a compound carries its elements' errors in proportion.", "The states at the Fermi level are averaged over about 0.1 eV.", "A label such as Sc1 counts that element's sites, in the structure's order.", "The formation energy is relative to hcp Sc (ferromagnetic in r²SCAN, unlike the real metal; the moments lower that metal by about 40 meV per Sc atom), fcc Rh and fcc Cu.", "Our list of phases has no other structure of this formula, so none was compared."], "structure": {"cell": {"a": 4.562, "b": 6.377, "c": 13.716}, "sites": [["Sc", "4g", 0, 0.2489, 0], ["Sc", "8l", 0, 0.2501, 0.3325], ["Rh", "2b", 0, 0.5, 0.5], ["Rh", "4i", 0, 0, 0.1659], ["Rh", "4j", 0.5, 0, 0.3333], ["Cu", "2c", 0.5, 0.5, 0]], "relaxed_in": "r²SCAN", "before_relaxation": {"source": "a calculated one from the Alexandria database", "space_group": "Immm", "cell": {"a": 4.607, "b": 6.402, "c": 13.841}, "sites": [["Sc", "4g", 0, 0.2487, 0], ["Sc", "8l", 0, 0.2503, 0.3324], ["Rh", "2b", 0, 0.5, 0.5], ["Rh", "4i", 0, 0, 0.1657], ["Rh", "4j", 0.5, 0, 0.3333], ["Cu", "2c", 0.5, 0.5, 0]]}}, "values": {"formation_energy_eV_per_atom": -0.926, "energy_above_hull_meV_per_atom": 14, "cohesive_energy_eV_per_atom": 5.53, "band_gap_eV": 0.0, "states_at_fermi_level_per_eV_per_atom": 0.49, "unenhanced_sommerfeld_coefficient_mJ_per_K2_per_mol_of_atoms": 1.16, "density_g_per_cm3": 7.06, "volume_Å3_per_atom": 16.63, "magnetic_order": "none", "dimensions_of_bonding": 3, "is_polar": false, "nearest_neighbours_Å": {"Sc–Rh": 2.77, "Sc–Cu": 2.79}, "neighbours": {"Sc1": "6 Rh (2 at 2.77, 2 at 2.78 and 2 at 2.79 Å), 2 Cu at 2.79 Å and 6 Sc (1 at 3.17, 1 at 3.20 and 4 at 3.24 Å)", "Sc2": "7 Rh (5 at 2.78, 1 at 2.79 and 1 at 2.80 Å), 1 Cu at 2.80 Å and 6 Sc (2 at 3.19, 2 at 3.21 and 2 at 3.24 Å)", "Rh1": "8 Sc (4 at 2.78 and 4 at 2.80 Å), 2 Cu at 3.19 Å and 4 Rh at 3.22 Å", "Rh2": "8 Sc (2 at 2.77, 4 at 2.78 and 2 at 2.79 Å) and 6 Rh (2 at 3.19, 2 at 3.22 and 2 at 3.24 Å)", "Rh3": "8 Sc (6 at 2.78 and 2 at 2.79 Å), 4 Rh (2 at 3.19 and 2 at 3.24 Å) and 2 Cu at 3.23 Å", "Cu": "8 Sc (4 at 2.79 and 4 at 2.80 Å) and 6 Rh (2 at 3.19 and 4 at 3.23 Å)"}, "lowest_mixture_of_other_formulas": [{"formula": "ScRh", "space_group": "Pm-3m", "share_of_atoms": 0.667, "formation_energy_eV_per_atom": -1.075, "structure_is_from": "the Materials Project"}, {"formula": "Sc2RhCu", "space_group": "Pmma", "share_of_atoms": 0.333, "formation_energy_eV_per_atom": -0.671, "structure_is_from": "Alexandria"}], "energy_above_that_mixture_meV_per_atom": 14}, "notes_on_the_results": {"notes": ["The relaxed crystal is itself among the listed phases, one from Alexandria.", "No lower state came from starting with parallel or opposed spins."]}, "run_times": {"relaxation_and_ground_state": ["The learned potential PET-MAD, first guess at the structure, which DFT may not use (12 atoms): 13 s on 4 vCPUs (AMD EPYC).", "r²SCAN single point, 9 runs (12 atoms): from 13 s (48 k-points, spin-polarised) to 30 s (160 k-points, spin-polarised, light settings) on 4 vCPUs (AMD EPYC), summing to 3.2 min.", "r²SCAN single point, 2 runs: 17 s (12 atoms, 480 k-points) and 19 s (24 atoms, 80 k-points, spin-polarised, light settings) on 16 vCPUs.", "r²SCAN relaxation, 2 runs (12 atoms): 12 s (192 k-points, 5 steps) and 19 s (480 k-points, 4 steps) on 16 vCPUs (AMD EPYC).", "r²SCAN single point with band energies (12 atoms, 240 k-points, bands at 220 k-points): 15 s on 16 vCPUs (AMD EPYC).", "Together these used 36 vCPU-minutes."]}}